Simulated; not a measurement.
{"formula": "RbPb2PuBr8", "space_group": "P2/m", "property": "magnetic ordering temperature, exchange couplings and magnons", "method": {"name": "r²SCAN+U (U = 1 eV on Pu) fit to collinear orders' energies, with a classical Monte Carlo", "program": "The DFT code and UppASD 6.0.2", "known_error": "Our tests had too few crystals with such spins to give its error."}, "notes": ["These values belong to the calculated collinear order, which may well not be the real one, and another order would have others.", "The couplings are from the energies of collinear orders, with the relaxed crystal held. 12 runs were made, in cells of up to 24 atoms. The k-meshes have 12 points.", "The Curie–Weiss temperature is much rougher than an ordering temperature, and can have the wrong sign where couplings compete.", "With the same couplings, quantum spins S would have mean-field and Curie–Weiss temperatures (S + 1)/S times as large as these classical ones.", "With a U the couplings and magnons may still be too strong. Classical spins order too low, which can hide that in the temperature.", "The remaining notes are on the crystal's structure and ground state.", "Without spin–orbit coupling, the gap in r²SCAN+U of a compound of Pb, Bi or Po can be far wider than the real one, as it is in PbTe and Bi₂Te₃.", "With spin–orbit coupling a gap in r²SCAN+U is usually too narrow, so it needn't be nearer the real one than the gap without.", "r²SCAN+U can choose the wrong magnetic order, or give one to a crystal that really has none."], "caution": "Some of these results are doubtful; see the notes after them.", "values": {"curie_temperature_K": null}, "structure": {"cell": {"a": 6.951, "b": 9.299, "c": 7.207, "beta": 90.96}, "sites": [["Rb", "1a", 0, 0, 0], ["Pb", "2l", 0.5, 0.2484, 0.5], ["Pu", "1b", 0, 0.5, 0], ["Br", "2m", 0.265, 0, 0.6189], ["Br", "2n", 0.2408, 0.5, 0.668], ["Br", "4o", 0.2528, 0.2833, 0.1504]], "relaxed_in": "r²SCAN+U (U = 1 eV on Pu)", "starting_structure": "a calculated one from the Alexandria database"}, "ground_state": {"method": "r²SCAN+U", "program": "dft", "energy_above_hull_meV_per_atom": 46, "magnetic_order": "ferromagnetic", "kind_of_order_is_decided_in_this_method": false}, "notes_on_the_results": {"notes": ["The fit is too poor for any of the figures below to be given as a value. Such a misfit comes from couplings of more than two spins, from orbitals that are filled differently in different orders, or from longer couplings than could be fitted.", "They are fitted to E = −Σ J e·e over pairs of unit vectors, so a positive J favours parallel spins. There are 3 couplings, out to 9.3 Å, which take in those of longer bonds. Of the couplings, 2 are too small to tell from none, and taken as none. The fit misses the energies by 0.06 meV per spin, where those energies span 0.17 meV per spin. The spins are Pu 5.0 μB, by the orders' net moments. Spin–orbit coupling is left out, and the functional describes the f moments of Pu badly, so what follows may be far from the truth.", "The chief couplings in meV, each with the first atom's number of such neighbours: Pu–Pu +0.05 (2 at 9.30 Å).", "All of one atom's couplings add up to: Pu +0.09 meV.", "In the model this order is stable against every small turn, so no spiral, canting or other order lies lower.", "In a classical Monte Carlo (UppASD) it orders at 0.01 K, against 0.36 K in mean field. Its couplings of over a twentieth of the strongest join the spins only into chains. The Monte Carlo's figure then rests on what little holds the order together, and on the shape of the sample that was simulated, so it isn't given as a value. Whether and where the real crystal orders would also depend on quantum fluctuations and on the anisotropy, which is left out. The Curie–Weiss temperature is +0.36 K for these classical spins.", "Magnons, by UppASD's linear spin-wave theory without anisotropy: their band is 0.07 meV wide, and the long waves depend too much on distant couplings to be settled.", "The remaining notes are on the crystal's structure and ground state.", "The ground state's moments on plutonium are the spins alone, without the orbital moments that spin–orbit coupling brings. The real moments on plutonium, and their order, may be quite different, or they may vanish.", "The magnetic order is undecided, since the lowest states are too close to rank with confidence."]}, "run_times": {"this_property": ["r²SCAN+U single point, 12 runs (24 atoms, 12 k-points, spin-polarised): 32 to 72 s each on 16 vCPUs (Intel Xeon), summing to 9.8 min.", "UppASD, classical Heisenberg Monte Carlo temperature scan with the model's ground state and spin waves (1 spin and 1 coupling per cell, supercells of some thousands of spins): 41 s on 16 vCPUs (AMD EPYC).", "Together these used 2.8 vCPU-hours."]}}